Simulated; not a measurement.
{"formula": "Sr2BiSnO6", "space_group": "P2_1/c", "property": "plasma frequency and Fermi velocity", "method": {"name": "r²SCAN", "program": "The DFT code and BoltzTraP2 26.3.1", "known_error": "In our tests on 28 metals, its plasma frequencies missed the measured ones by 13% in the median and were mostly too high, most of all in the magnets Fe and FeSn, at 1.7 and 2.6 times the measured."}, "notes": ["BoltzTraP2 interpolated the bands from 534 irreducible k-points. The sums over the Fermi surface are at 300 K, without spin–orbit coupling. The plasma frequency is Drude's, unscreened. All electrons are taken to have one mean free path λ, which isn't calculated. Correlations that make electrons heavier are left out."], "caution": "The crystal's structure or ground state is in some doubt; see the notes after the results.", "values": {"plasma_frequency_eV": 2.22, "rms_fermi_velocity_1e5_m_per_s": 3.77, "resistivity_times_mean_free_path_1e-16_ohm_m2": 39.0, "lowest_plasma_frequency_eV": 2.01, "highest_plasma_frequency_eV": 2.45, "resistivity_times_mean_free_path_along_best_axis_1e-16_ohm_m2": 32.2, "resistivity_times_mean_free_path_along_worst_axis_1e-16_ohm_m2": 47.4}, "structure": {"cell": {"a": 5.847, "b": 5.944, "c": 10.153, "beta": 125.02}, "sites": [["Sr", "4e", 0.2606, 0.0413, 0.7501], ["Bi", "2a", 0, 0, 0], ["Sn", "2d", 0.5, 0, 0.5], ["O", "4e", 0.1729, 0.0274, 0.259], ["O", "4e", 0.2622, 0.7017, 0.0447], ["O", "4e", 0.3469, 0.2188, 0.0471]], "relaxed_in": "r²SCAN", "starting_structure": "a calculated one from the Alexandria database"}, "ground_state": {"method": "r²SCAN", "program": "dft", "energy_above_hull_meV_per_atom": 43, "magnetic_order": "none"}, "notes_on_the_results": {"notes": ["The plasma frequency is 2.45 eV along b, 2.16 at 3° from the normal to the ab plane and 2.01 at 3° from a, with a root mean square of 2.22. On their own k-mesh, these sums have 0.19 states per eV and atom at the Fermi level.", "The resistivity times λ is 32.2 × 10⁻¹⁶ Ω m² along b, 40.4 at 3° from the normal to the ab plane and 47.4 at 3° from a, with a harmonic mean of 39.0.", "The remaining notes are on the crystal's structure and ground state.", "By the formula's charges, its Bi has a partly filled s shell, so in the real crystal those ions may split into two valences and open a gap. In our tests BaBiO₃, SrBiO₃ and BiO₂ were metals with one Bi site, but had gaps in lower forms with two."]}, "run_times": {"this_property": ["r²SCAN single point with band energies, 5 runs (20 atoms, 150 k-points): from 17 s (bands at 78 k-points) to 33 s (bands at 534 k-points) on 16 vCPUs (AMD EPYC), summing to 2.2 min.", "BoltzTraP2, band interpolation and Boltzmann transport, 3 runs (20 atoms, 2 bands): from 2 s (78 irreducible k-points) to 2 s (534 irreducible k-points) on 4 vCPUs (AMD EPYC), summing to 6 s.", "Together these used 35 vCPU-minutes."]}}